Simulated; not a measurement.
{"formula": "Sc8As3Te4S", "space_group": "R-3m", "property": "orbital make-up of the electronic states", "method": {"name": "r²SCAN, with Löwdin's projections of the states", "program": "our DFT code", "known_error": "In our tests on 61 crystals, our DFT code and VASP agreed within 0.05 eV on a centre and 1 point on a share nine times in ten, but another choice of orbitals often changes a share by 10 to 60% of itself, and typically moves a centre by 0.1 eV, or by 0.3 for an early metal's d and 0.7 for a metal's p."}, "notes": ["Our DFT code projects the states on free atoms' orbitals, made orthogonal by Löwdin's method, and our own script averages over energy, so counts and shares are approximate.", "A shell's centre is the mean energy of the middle 80% of its filled states, over all its element's atoms, and its marks are the means around their 10% and 90% points. Its count includes its share of the bonds, so a formally empty shell has one too.", "Energies are from the Fermi level, and states are counted down to −17 eV. A shell may have gaps between its marks, so its centre is a mean and needn't be a level. Weight in a distant band can pull a mark far out, and the centre too.", "Densities of states are of both spins, and are converged to about 5%, except beside narrow peaks and in dips. Those at the Fermi level are averaged over about 0.1 eV, so beside a steep edge they take in its tail.", "The rest of the states lies in shells that aren't named, such as most elements' outer s, or in no orbital, as between the atoms. Most metals' empty p shells aren't projected on, so their neighbours' counts and shares take in part of that weight.", "The d shell of Sc is wide enough to take in part of the neighbours' states, so its weight in the filled states and at the Fermi level can be too high.", "These states are calculated without spin–orbit coupling, which would split Te 5p."], "structure": {"cell": {"a": 7.907, "c": 19.982}, "sites": [["Sc", "6c", 0, 0, 0.2378], ["Sc", "18h", 0.1646, 0.8354, 0.5698], ["As", "9d", 0.5, 0, 0.5], ["Te", "3a", 0, 0, 0], ["Te", "9e", 0.5, 0, 0], ["S", "3b", 0, 0, 0.5]], "relaxed_in": "r²SCAN", "starting_structure": "a calculated one from the Alexandria database"}, "values": {"filled_shells": {"Sc 3d": {"electrons_per_atom": 1.9, "centre_eV": -2.92, "lower_mark_eV": null, "upper_mark_eV": -0.2}, "As 4s": {"electrons_per_atom": 1.6, "centre_eV": -11.63, "lower_mark_eV": -12.0, "upper_mark_eV": -11.0}, "As 4p": {"electrons_per_atom": 4.1, "centre_eV": -3.54, "lower_mark_eV": -5.2, "upper_mark_eV": -2.6}, "Te 5s": {"electrons_per_atom": 1.7, "centre_eV": -12.39, "lower_mark_eV": -13.0, "upper_mark_eV": -11.3}, "Te 5p": {"electrons_per_atom": 4.7, "centre_eV": -3.99, "lower_mark_eV": -5.6, "upper_mark_eV": -2.4}, "S 3p": {"electrons_per_atom": 4.8, "centre_eV": -5.54, "lower_mark_eV": -6.2, "upper_mark_eV": -4.1}}, "states_at_the_fermi_level_per_eV_per_atom": 0.44, "mean_states_per_eV_per_atom_in_ranges_from_the_fermi_level": {"−1.5 to 0 eV": 0.22, "−0.3 to 0 eV": 0.45, "0 to 0.3 eV": 0.5, "0 to 1.5 eV": 0.96}, "shares_at_the_fermi_level_percent": {"Sc 3d": 87, "Te 5p": 4, "As 4p": 2, "the rest": 6}, "states_at_the_fermi_level_per_eV_per_atom_of_its_element": {"Sc 3d": 0.75, "As 4s": 0.004, "As 4p": 0.049, "Te 5s": 0.005, "Te 5p": 0.072, "S 3p": 0.032}}, "ground_state": {"method": "r²SCAN", "program": "our DFT code", "energy_above_hull_meV_per_atom": 45, "magnetic_order": "none"}, "notes_on_the_results": {"notes": ["Part of Sc 3d lies far down, among the s bands, which pull its lower mark down to −7.8 eV, so that isn't given as a value.", "Within 1.5 eV of the Fermi level the density of states, per eV and atom and averaged over about 0.1 eV, is highest (2.27) at the upper end of that range. Within 1.5 eV of the Fermi level it is lowest (0.034) at −1.25 eV."]}, "run_times": {"this_property": ["Our DFT code, r²SCAN single point with density of states (16 atoms, 6×6×6 k-mesh, 10×10×10 k-mesh for the density of states): 42 s on 16 vCPUs (AMD EPYC)."]}}